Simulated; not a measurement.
{"formula": "Ca2CuZn4Si3", "space_group": "P-4m2", "property": "relaxed structure and formation energy", "method": {"name": "r²SCAN", "program": "dft", "known_error": "On alloys and other crystals with few anions or none in our tests, it missed measured formation enthalpies by 0.05 eV per atom and volumes by 1.5% on average. Its competing phases and elements may have used any of our builds. Put on one zero, their energies agreed within 0.13 meV per atom in nine of ten, but about one magnetic run in fifty ended in another state."}, "notes": ["A learned potential took the relaxation's first steps, and DFT finished it. No distortion of lower symmetry was looked for, except any that an order of spins or orbitals brings, so the crystal may be unstable against one.", "The hull is built from a list of measured and predicted phases of these elements, in the same method. Most of those were relaxed by a learned potential and then loosely by DFT, which in a few left the potential's cell as it was.", "In our tests the cohesive energies of 22 transition metals missed by 0.4 eV per atom on average, and a compound carries its elements' errors in proportion.", "The states at the Fermi level are averaged over about 0.1 eV.", "A label such as Zn1 counts that element's sites, in the structure's order.", "The formation energy is relative to fcc Ca, fcc Cu, hcp Zn and diamond Si.", "Our list of phases has no other structure of this formula, so none was compared."], "values": {"formation_energy_eV_per_atom": -0.324, "energy_above_hull_meV_per_atom": 61, "cohesive_energy_eV_per_atom": 3.12, "band_gap_eV": 0.0, "states_at_fermi_level_per_eV_per_atom": 0.24, "unenhanced_sommerfeld_coefficient_mJ_per_K2_per_mol_of_atoms": 0.57, "density_g_per_cm3": 4.67, "volume_Å3_per_atom": 17.39, "magnetic_order": "none", "dimensions_of_bonding": 3, "is_polar": false, "nearest_neighbours_Å": {"Zn–Si": 2.41, "Cu–Zn": 2.47, "Ca–Si": 3.1}, "neighbours": {"Ca": "6 Si (4 at 3.10 and 2 at 3.32 Å), 8 Zn (4 at 3.11 and 4 at 3.35 Å) and 2 Cu at 3.32 Å", "Cu": "4 Zn at 2.47 Å, 4 Si at 2.86 Å and 4 Ca at 3.32 Å [distorted cuboctahedron]", "Zn1 and Zn2": "4 Si at 2.51 Å, 4 Zn at 2.86 Å and 4 Ca at 3.35 Å", "Zn3": "3 Si (1 at 2.41 and 2 at 2.47 Å), 2 Cu at 2.47 Å and 4 Ca at 3.11 Å", "Si1": "4 Zn at 2.47 Å, 4 Cu at 2.86 Å and 4 Ca at 3.32 Å [distorted cuboctahedron]", "Si2": "5 Zn (1 at 2.41 and 4 at 2.51 Å) and 4 Ca at 3.10 Å"}, "lowest_mixture_of_other_formulas": [{"formula": "CaCuZnSi2", "space_group": "I-4m2", "share_of_atoms": 0.5, "formation_energy_eV_per_atom": -0.411, "structure_is_from": "Alexandria"}, {"formula": "Ca4Zn51", "space_group": "R-3", "share_of_atoms": 0.186, "formation_energy_eV_per_atom": -0.196, "structure_is_from": "the Materials Project"}, {"formula": "CaZnSi", "space_group": "P6_3/mmc", "share_of_atoms": 0.178, "formation_energy_eV_per_atom": -0.53, "structure_is_from": "the Materials Project"}, {"formula": "Ca2Zn5Si3", "space_group": "P4mm", "share_of_atoms": 0.136, "formation_energy_eV_per_atom": -0.361, "structure_is_by_analogy": true}], "energy_above_that_mixture_meV_per_atom": 61}, "structure": {"cell": {"a": 4.047, "c": 10.62}, "sites": [["Ca", "2g", 0, 0.5, 0.2481], ["Cu", "1a", 0, 0, 0], ["Zn", "1c", 0.5, 0.5, 0.5], ["Zn", "1d", 0, 0, 0.5], ["Zn", "2g", 0, 0.5, 0.8662], ["Si", "1b", 0.5, 0.5, 0], ["Si", "2g", 0, 0.5, 0.6392]], "relaxed_in": "r²SCAN", "before_relaxation": {"source": "a calculated one from the Alexandria database", "space_group": "P-4m2", "cell": {"a": 4.077, "c": 10.76}, "sites": [["Ca", "2g", 0, 0.5, 0.25], ["Cu", "1a", 0, 0, 0], ["Zn", "1c", 0.5, 0.5, 0.5], ["Zn", "1d", 0, 0, 0.5], ["Zn", "2g", 0, 0.5, 0.865], ["Si", "1b", 0.5, 0.5, 0], ["Si", "2g", 0, 0.5, 0.6394]]}}, "notes_on_the_results": {"notes": ["No lower state came from starting with parallel spins."]}, "run_times": {"relaxation_and_ground_state": ["The learned potential PET-MAD, first guess at the structure, which DFT may not use (10 atoms): 16 s on 4 vCPUs (AMD EPYC).", "r²SCAN single point, 5 runs (10 atoms): from 7 s (196 k-points, light settings) to 17 s (64 k-points, spin-polarised) on 4 vCPUs (AMD EPYC), summing to 65 s.", "r²SCAN relaxation (10 atoms, 256 k-points, 5 steps): 10 s on 16 vCPUs (AMD EPYC).", "r²SCAN single point with band energies (10 atoms, 256 k-points, bands at 126 k-points): 12 s on 16 vCPUs (AMD EPYC).", "Together these used 11 vCPU-minutes."]}}